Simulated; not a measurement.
{"formula": "SrRhF5", "space_group": "C2/c", "property": "band gap", "method": {"name": "HSE06, without phonons or spin–orbit coupling, but for the values that name the coupling", "program": "dft", "known_error": "In our tests on 13 compounds of Ru, Rh or Os without moments, to which it gave under 2.3 eV, HSE06's gap was always wider than the measured one, by 0.35 eV on average."}, "notes": ["If this gap lies between the filled and the empty d levels of Rh, excitations within that shell can absorb light far below it.", "Coordinates of k are in the reciprocal axes of the conventional cell."], "structure": {"cell": {"a": 9.442, "b": 6.84, "c": 7.778, "beta": 114.43}, "sites": [["Sr", "4e", 0, 0.4547, 0.25], ["Rh", "4a", 0, 0, 0], ["F", "4e", 0, 0.0783, 0.25], ["F", "8f", 0.0134, 0.2869, 0.9717], ["F", "8f", 0.2267, 0.0245, 0.6172]], "relaxed_in": "r²SCAN", "starting_structure": "a calculated one from the Alexandria database"}, "values": {"band_gap_eV": 2.96, "gap_type": "direct", "valence_top_at": "zone-boundary point k = (1, 0, 0)", "conduction_bottom_at": "zone-boundary point k = (1, 0, 0)", "least_direct_gap_eV": 2.96, "band_gap_with_spin_orbit_eV": 2.93}, "ground_state": {"method": "r²SCAN", "program": "dft", "energy_above_hull_meV_per_atom": 48, "band_gap_eV": 1.13, "magnetic_order": "none"}, "notes_on_the_results": {"notes": ["The gap with spin–orbit coupling is HSE06's, less the 0.03 eV that the coupling takes from the gap in r²SCAN on this structure.", "The remaining notes are on the crystal's structure and ground state.", "Another structure of this formula, one built by analogy with a form of SrFeF₅, in space group P2_1/c, lies 46 meV per atom below the crystal."]}, "run_times": {"this_property": ["HSE06 single point with band energies (14 atoms, 75 k-points, bands at 7 k-points): 24 s on 16 vCPUs (AMD EPYC).", "r²SCAN+SOC single point with band energies (14 atoms, 45 k-points, with a search for the band edges over many further k-points): 13 s on 16 vCPUs (AMD EPYC).", "Together these used 9.9 vCPU-minutes.", "Of these, the runs added for a study of the band edges with spin–orbit coupling (methods run: r²SCAN+SOC) used 3.5 vCPU-minutes.", "A calculation may also rest on runs that weren't added for it."]}}